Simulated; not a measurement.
{"formula": "TlIrBr6", "space_group": "C2/m", "property": "Mössbauer parameters", "of": {"nucleus": "193Ir"}, "method": {"name": "r²SCAN+rVV10", "program": "dft", "known_error": "These runs use's own PAW data, which differ from the ground state's."}, "notes": ["Spin–orbit coupling is left out, which can move the gradients at and beside Tl and Ir. In our tests it moved some heavy elements' by next to nothing, and Bi's in Bi₂Se₃ by over half."], "caution": "The crystal's structure or ground state is in some doubt; see the notes after the results.", "structure": {"cell": {"a": 8.193, "b": 9.98, "c": 7.038, "beta": 112.67}, "sites": [["Tl", "2a", 0, 0, 0], ["Ir", "2c", 0, 0, 0.5], ["Br", "4i", 0.2649, 0, 0.4105], ["Br", "8j", 0.1264, 0.1726, 0.7711]], "relaxed_in": "r²SCAN+rVV10", "starting_structure": "a calculated one from the Alexandria database"}, "values": {"sites": {"Ir": {"isomer_shift_mm_per_s": -1.64, "quadrupole_splitting_mm_per_s": 2.12, "Vzz_1e21_V_per_m2": 13.5, "asymmetry": 0.29, "Vzz_axis": "along c"}}}, "ground_state": {"method": "r²SCAN+rVV10", "program": "dft", "energy_above_hull_meV_per_atom": 53, "magnetic_order": "none"}, "notes_on_the_results": {"notes": ["The parameters are for atoms at rest. Velocities are for the γ ray of 73 keV. The splitting has the sign of eQVzz, for the ground level's tabulated quadrupole moment Q of +751 mb (Stone, IAEA, INDC(NDS)-0833, 2021).", "By Löwdin's projections in the DFT code, Ir's d orbitals hold 7.75 electrons, and dxy + dx²−y² − (dxz + dyz)/2 − dz² is +0.17, with z along the axis of Vzz. These counts move charge from anions to cations, so they compare only between sites with like neighbours, and to about 0.03 electron. A positive imbalance makes Vzz more positive, but uneven p orbitals, which aren't counted, often outweigh it.", "The isomer shift is against Ir metal, from the density at the nucleus by a straight line that is fitted to the measured shifts of 7 sites. So few sites make the known error itself unsure, and five of them are complex ions, which we calculated in salts of our own choice.", "The remaining notes are on the crystal's structure and ground state.", "In our tests on compounds of Rh, Ir, Pd, Pt or Au with oxygen or a halogen, so narrow a gap in r²SCAN+rVV10 was typically 45 to 65% narrower than HSE06's, which may itself be too wide."]}, "run_times": {"this_property": ["r²SCAN+rVV10 single point with electric field gradients (8 atoms, 160 k-points): 16 s on 4 vCPUs (Intel Xeon).", "r²SCAN+rVV10 single point (8 atoms, 160 k-points): 32 s on 4 vCPUs (Intel Xeon).", "Together these used 3.2 vCPU-minutes."]}}